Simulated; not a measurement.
{"formula": "Mg3WN4", "space_group": "Pmn2_1", "property": "orbital make-up of the electronic states", "method": {"name": "r²SCAN, with Löwdin's projections of the states", "program": "our DFT code", "known_error": "In our tests on 61 crystals, our DFT code and VASP agreed within 0.05 eV on a centre and 1 point on a share nine times in ten, but another choice of orbitals often changes a share by 10 to 60% of itself, and typically moves a centre by 0.1 eV, or by 0.3 for an early metal's d and 0.7 for a metal's p."}, "notes": ["Our DFT code projects the states on free atoms' orbitals, made orthogonal by Löwdin's method, and our own script averages over energy, so counts and shares are approximate.", "A shell's centre is the mean energy of the middle 80% of its filled states, over all its element's atoms, and its marks are the means around their 10% and 90% points. Its count includes its share of the bonds, so a formally empty shell has one too.", "What a shell has below the lowest energy that is counted, as in the 2s bands of N, O and F, is left out, so its count can be short.", "Energies are from the valence-band top, and states are counted down to −12 eV. A shell may have gaps between its marks, so its centre is a mean and needn't be a level. Weight in a distant band can pull a mark far out, and the centre too.", "The shares of the highest filled and the lowest empty state are means over any states that are degenerate with them. Those within 0.3 eV can differ, since a flatter band nearby can outweigh that state.", "The rest of the states lies in shells that aren't named, such as most elements' outer s, or in no orbital, as between the atoms. Most metals' empty p shells aren't projected on, so their neighbours' counts and shares take in part of that weight.", "These states are calculated without spin–orbit coupling, which would split W 5d.", "The remaining notes are on the crystal's structure and ground state.", "The gap in r²SCAN is typically 20 to 30% too narrow, by our tests."], "structure": {"cell": {"a": 6.734, "b": 5.821, "c": 5.244}, "sites": [["Mg", "2a", 0, 0.1622, 0], ["Mg", "4b", 0.2477, 0.3312, 0.4994], ["W", "2a", 0, 0.8295, 0.4911], ["N", "2a", 0, 0.1361, 0.5978], ["N", "2a", 0, 0.8271, 0.1378], ["N", "4b", 0.2308, 0.6772, 0.5986]], "relaxed_in": "r²SCAN", "starting_structure": "a calculated one from the Open Quantum Materials Database"}, "values": {"filled_shells": {"W 5d": {"electrons_per_atom": 3.5, "centre_eV": -3.31, "lower_mark_eV": -4.2, "upper_mark_eV": -1.9}, "N 2p": {"electrons_per_atom": 4.6, "centre_eV": -1.86, "lower_mark_eV": -3.9, "upper_mark_eV": -0.3}}, "shares_within_0.3_eV_of_the_valence_band_top_percent": {"N 2p": 96, "W 5d": 1, "the rest": 3}, "shares_within_0.3_eV_of_the_conduction_band_bottom_percent": {"W 5d": 51, "N 2p": 23, "the rest": 26}, "shares_of_the_highest_filled_state_percent": {"N 2p": 97, "the rest": 2}, "shares_of_the_lowest_empty_state_percent": {"W 5d": 54, "N 2p": 19, "the rest": 27}}, "ground_state": {"method": "r²SCAN", "program": "our DFT code", "energy_above_hull_meV_per_atom": 0, "magnetic_order": "none"}, "run_times": {"this_property": ["Our DFT code, r²SCAN single point with density of states (16 atoms, 100 k-points, 990-point k-mesh for the density of states): 35 s on 16 vCPUs (AMD EPYC)."]}}